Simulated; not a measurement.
{"formula": "MgPdPt4Sb", "space_group": "P4/mmm", "property": "phonon-limited electrical resistivity", "method": {"name": "Harmonic phonons and their coupling to the electrons by linear response in r²SCAN, without spin–orbit coupling, and then the Boltzmann equation, whose result our own script scales to the converged plasma energy", "program": "dft", "known_error": "In our tests it gave 0.35 to 1.6 times the measured resistivities of 37 compounds, and typically 0.85 times."}, "notes": ["The mesh of phonons stands for a supercell 12 Å wide. The electrons' smearing of 0.4 eV, with which the phonons were calculated, can hide a weak charge-density wave. For the sums over the Fermi surface, the phonons and their coupling were interpolated onto a much denser mesh.", "The resistivity that is given without an axis is the inverse of the conductivity's mean over directions, the mean free path is a mean too, and the plasma energy a root mean square.", "The mean free path isn't scaled to the converged plasma energy, and its convergence with the mesh for the Fermi surface wasn't checked. With an eighth of the points on the mesh for the Fermi surface, the resistivity comes out within 1%, and the wire's differs by under 1%. The full mesh's density of states is within 3% of the converged one. The phonons' own mesh wasn't refined. At q = (0.5, 0, 0), q = (0.5, 0, 0.5), q = (0.5, 0.5, 0) and q = (0.5, 0.5, 0.5) in the reciprocal axes of the cell that is given, where a distortion would double the primitive cell, the phonons are merely interpolated, so an instability there could be missed.", "Spin–orbit coupling is left out, which may matter with Pt.", "In our tests on 20 superconductors, λ in r²SCAN was typically 1.5 times the value inferred from experiment."], "structure": {"cell": {"a": 3.959, "c": 7.55}, "sites": [["Mg", "1a", 0, 0, 0], ["Pd", "1c", 0.5, 0.5, 0], ["Pt", "4i", 0, 0.5, 0.261], ["Sb", "1d", 0.5, 0.5, 0.5]], "relaxed_in": "r²SCAN", "starting_structure": "a calculated one from the Open Quantum Materials Database"}, "values": {"resistivity_300K_microohm_cm": 10, "resistivity_by_axis_300K_microohm_cm": {"a": 10, "c": 9.8}, "resistivity_rise_300K_percent_per_K": 0.35, "resistivity_77K_microohm_cm": 2.0, "resistivity_of_8nm_wire_along_best_of_three_axes_300K_microohm_cm": 25, "current_weighted_mean_free_path_300K_nm": 17, "drude_lifetime_300K_fs": 21, "electronic_thermal_conductivity_by_wiedemann_franz_300K_W_per_m_K": 72, "plasma_energy_eV": 4.8, "plasma_energy_by_axis_eV": {"a": 4.8, "c": 4.8}, "root_mean_square_fermi_speed_1e6_m_per_s": 0.69, "states_of_both_spins_at_fermi_level_per_eV_per_atom": 0.32, "electron_phonon_coupling_lambda": 0.2, "transport_electron_phonon_coupling": 0.21, "phonon_energy_below_which_half_of_the_transport_coupling_lies_meV": 11, "phonon_energy_below_which_half_of_the_resistivity_at_77K_lies_meV": 10}, "ground_state": {"method": "r²SCAN", "program": "dft", "energy_above_hull_meV_per_atom": 18, "magnetic_order": "none"}, "notes_on_the_results": {"notes": ["In μΩ cm, the resistivity is 1207 times the transport coupling, λ_tr, over the square of the plasma energy in eV, times 0.98 for how fully 300 K excites the phonons, and times 0.96 for the rest: the current favours the states that scatter least, and the bands change within kT of the Fermi level. The rise with temperature and the value at 77 K are by Ziman's formula, which at 77 K lay 10 to 80% above the full Boltzmann equation in our tests.", "The wire is a square one along c, the best of three directions at right angles, whose walls scatter every electron diffusely. Wires in other directions may differ: in our two tests on cubic metals, they gave up to 7% more in NiAl, and about twice as much in ReO₃."]}, "run_times": {"this_property": ["r²SCAN single point, 2 runs (7 atoms): 3 s (72 k-points) and 11 s (810 k-points) on 4 vCPUs (AMD EPYC).", "r²SCAN relaxation (7 atoms, 300 k-points, 3 steps): 8 s on 4 vCPUs (AMD EPYC).", "r²SCAN DFPT electron–phonon coupling with its ground state, Boltzmann resistivity and Eliashberg equations (7 atoms, 486 k-points, 18-point q-mesh, 9,216-point fine k- and q-mesh): 6.5 min on 60 vCPUs (Intel Xeon).", "Together these used 6.6 vCPU-hours."]}}